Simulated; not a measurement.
{"fragment": "HBr", "formula": "HBr", "covered_by": "Br*, 12 in the cell, or 8.8 a nm²", "face": "C54-TiSi₂(111)", "about": "Part of a network of reactions for the thermal atomic layer deposition of TiSi2 on itself. The slab was cut from the crystal at rev-vdW-DF2's lattice (a = 4.805, b = 8.267, c = 8.541 Å), and is 6.9 Å thick, with its lowest 42% of atoms held and Si outermost. In rev-vdW-DF2 it had the lowest surface energy of 26 endings of 9 low-index faces that aren't polar, each in its smallest cell, at chemical potentials midway between those of the film's equilibria with its two neighbouring solids. In rev-vdW-DF2's tests of this slab with Cl, CO and an adatom, a finer k-mesh than the energies' moved an energy of adsorption by up to 0.01 eV (1.1%), a wider cell (where the site was the same) by 0.006 eV (0.5%), and more held layers by 0.04 eV (3.5%), where the percentages are of those energies' mean size. The film is taken to be this form of the crystal, though it may grow in another, or be amorphous.", "method": "Plane-wave PAW DFT in our DFT code. rev-vdW-DF2 made the structures and vibrations, from starts that learned potentials proposed, and r²SCAN+rVV10, optB88-vdW and RPBE are single points on those structures. optB88-vdW is close kin to rev-vdW-DF2, so their agreement shows little. RPBE has no dispersion, so it binds large fragments too weakly, to the slab and to each other. A star marks what is adsorbed. Energies are electronic, with no zero-point energy unless they say so. PET-MAD ran with D3 dispersion. The slab is Ti24Si48, with its lowest 30 atoms held, in a cell of 1.36 nm² by 25 Å, with a dipole correction. Its k-mesh is 2×2 shifted for structures and 3×3 for energies, which are extrapolated from a Gaussian smearing of 0.2 eV. Each energy had a search for lower electronic states. rev-vdW-DF2's also tested for a magnet, and the other methods have spin only where it found one. In a bond or a structure the slab's atoms are marked (s) and the layer's (l), and z is from the slab's highest atom under the layer alone. Atoms count as bonded within 1.22 times the sum of their covalent radii plus 0.1 Å, and hollows of different stacking aren't told apart. Wavenumbers are with the slab held still, so by the reduced mass the stretch of a bond to one of its atoms is too low, by up to about half where that atom is much the lighter. The layer is held still too, so the stretch of a heavy atom's bond to one of its light atoms can be several times too low. The layer's copies are spectators, and whatever the equation names is added to them. Every structure has that same count, which stay whole on the slab but are arranged anew, and its energy is taken against the layer alone, as its own search arranged it, which needn't be the lowest way. What is added can squeeze the spectators into the rest of a small cell, which can cost more than on a wide face at this coverage. Only a metal atom that is added, bare or in a complex, may bond to spectators, and not if one of its ligands is their like. Any other bond to one counts as another species, and so as another step. Whether such a layer would form, or last at a process's temperature, isn't tested here.", "the_layer_alone_in_rev-vdW-DF2": {"copies_by_their_bonds": {"Br to 1 Si and 1 Ti": 5, "Br to 1 Si": 4, "Br to 1 Si and 2 Ti": 2, "Br to 2 Si and 1 Ti": 1}, "it_rebuilds_the_face": "It moves atoms of the slab by up to about 1.8 Å."}, "known_errors": ["Against 9 binding energies of H, O and small molecules on Ru, Rh and Ir, derived from measurements, the mean absolute error was 0.33 eV (29% of the mean size) in rev-vdW-DF2, 0.49 (43%) in r²SCAN+rVV10, 0.33 (29%) in optB88-vdW and 0.29 (25%) in RPBE. In rev-vdW-DF2, all of them were too strong. RPBE's error is mostly that of NH₃ and two alkanes, which it binds too weakly or not at all. In rev-vdW-DF2, 7 differences between them of over 0.2 eV (0.61 on average) were 25% off, and 100% had the right sign. So rev-vdW-DF2 missed our pass mark (0.2 eV and 25%, with differences under 50% off and 85% right in sign). Trends between faces are barely tested. No measured case had a halogen, a precursor or a large ligand, or was on Mo or a compound.", "That check is of clean faces. Among spectators only two values were checked, water's binding among O on Ru and CO's barrier to burning among O on Rh (with 0.44 of a layer, against the measured 0.5), and the mean absolute error was 0.18 eV (20% of the mean size) in rev-vdW-DF2, 0.33 (37%) in r²SCAN+rVV10, 0.18 (21%) in optB88-vdW and 0.27 (30%) in RPBE. These are too few for a pass.", "A lower arrangement may exist. A fragment that is no step's reactant has seldom had such a start.", "Of 161 random states and tops on covered faces, a search twice as long from another seed found one lower by over 0.1 eV for 29 (18%), by 1.12 eV at most, and only a higher one for 25. It found one for 1 of the 2 that had none.", "In 14 random cases with no spin in the narrower cells, VASP's r²SCAN+rVV10 gave the saddles' heights over their two ends within 0.008 eV of this program's on average (1.0% of their mean size), and 0.04 eV at worst."], "search": "The learned potential PET-MAD relaxed 68 starts, and then 32 changes to the lowest. Some were set aside, as it broke up (5 starts); one of the slab's atoms left its site (4 starts); a spectator rose out of contact with the slab (3 starts). Another learned potential relaxed the lowest again. DFT relaxed 5 of the proposed structures.", "reaction": "HBr(g) → HBr*", "its_energy_eV": {"covered": {"rev-vdW-DF2": -0.24, "r²SCAN+rVV10": -0.25, "optB88-vdW": -0.3, "RPBE": 0.07, "range": "0.37 eV, 172% of their mean size (0.06 eV without RPBE)", "signs": "differ, but only by RPBE's"}, "clean": {"rev-vdW-DF2": -0.26, "r²SCAN+rVV10": -0.26, "optB88-vdW": -0.29, "RPBE": 0.04}}, "rise_from_the_clean_face_eV": {"rev-vdW-DF2": 0.01, "r²SCAN+rVV10": 0.01, "optB88-vdW": -0.01, "RPBE": 0.03, "range": "0.04 eV, of values near zero (0.02 eV without RPBE)", "signs": "too near zero to tell"}, "in_rev-vdW-DF2": {"bonded": "it lies clear of the slab", "bonded_on_the_clean_face": "no bond to the slab", "bonds_to_the_slab_Å": "none, and the nearest contact is 4.07 Å", "own_bonds_Å": {"Br1–H2": 1.45}, "bader_charge_e": -0.03, "bader_charges_e": {"Br1": -0.18, "H2": 0.15}, "work_function_eV": {"the_layer_alone": 5.2, "with_it": 5.38}, "wavenumbers_cm-1": "19 31 45 249 304 2312", "to_the_nearest_spectators_Å": ["H2–Br(l) 2.44", "Br1–Br(l) 3.93", "Br1–Br(l) 4.06"], "structure_Å": "Br1 0.00 0.00 3.96; H2 -1.17 0.53 3.29; Br(l) -3.23 1.34 2.26; Br(l) -0.38 0.28 0.06; Br(l) 2.75 -0.79 1.08"}, "doubts": ["Some of these results are doubtful; see the notes after them."], "notes_on_the_results": {"doubts": ["HBr*, with the layer, moves an atom of the slab by about 1.74 Å, so it doesn't simply lie on the face as that was cut.", "In rev-vdW-DF2 1 of 5 starts of HBr* didn't stay as they were. The lowest of those moved an atom of the surface by 2.6 Å, 0.31 eV below the given state, which may be short-lived.", "The layer itself may not last. In rev-vdW-DF2 a structure of it in which one of the slab's atoms left its site lay 0.65 eV lower, and was set aside."]}, "run_times": ["a search for a fragment's layers with the learned potential PET-MAD (96 atoms): 2,700 s on 16 vCPUs (AMD EPYC).", "anneals by molecular dynamics, and relaxations with a learned potential, and not DFT (84 atoms): 110 s on one shared H100.", "relaxations with a learned potential, and not DFT, 2 runs (84 to 86 atoms): 2 to 3 s each on one shared H100.", "rev-vdW-DF2 relaxation of a slab in our DFT code, 9 runs (84 to 86 atoms): 79 to 536 s each on 16 vCPUs (AMD EPYC, Intel Xeon).", "rev-vdW-DF2 single point on a slab in our DFT code, with a search for lower electronic states, 4 runs (84 to 86 atoms): 20 to 773 s each on 16 vCPUs (AMD EPYC, Intel Xeon).", "a search for a fragment's poses with the learned potential PET-MAD (74 atoms): 163 s on 16 vCPUs (AMD EPYC).", "a search for a fragment's poses among spectators with the learned potential PET-MAD (86 atoms): 387 s on 16 vCPUs (AMD EPYC).", "r²SCAN+rVV10 single point on a slab in our DFT code, with a search for lower electronic states, 2 runs (84 to 86 atoms): 175 to 221 s each on 16 vCPUs (Intel Xeon).", "optB88-vdW single point on a slab in our DFT code, with a search for lower electronic states, 2 runs (84 to 86 atoms): 114 to 135 s each on 16 vCPUs (Intel Xeon).", "RPBE single point on a slab in our DFT code, with a search for lower electronic states, 2 runs (84 to 86 atoms): 41 to 51 s each on 16 vCPUs (AMD EPYC, Intel Xeon).", "rev-vdW-DF2 force constants of an adsorbate by finite differences in our DFT code (86 atoms): 131 s on 16 vCPUs (AMD EPYC)."]}